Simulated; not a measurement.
{"formula": "VS2", "space_group": "Fmm2", "property": "electronic permittivity and Born charges", "method": {"name": "HSE06 perturbation theory, with the ions held, on the structure from r²SCAN+rVV10, in its magnetic order", "program": "dft", "known_error": "In our tests of HSE06 on 15 magnetic insulators, beside four in which it gave no value or didn't finish, the electronic permittivity was typically 6% from the measured one, and no crystal's mean error was much over 10%, except in two compounds of Eu, whose values were 20 and 51% too high, but no tested crystal was made of layers or chains."}, "notes": ["The indices and the reflectance, at normal incidence, hold well below the gap and above the vibrations, and the polarisability is by Clausius and Mossotti's relation. A single permittivity is a mean over directions, and the single index and the reflectance follow from the mean electronic permittivity. The principal indices are listed lowest first, and the birefringence is their spread.", "Tensors have x along a and y in the plane of a and b, and a Born tensor is that of the atom at its site's listed position, with a row for each direction of the field.", "The structure's stability wasn't tested in HSE06.", "The remaining notes are on the crystal's structure and ground state.", "r²SCAN+rVV10 can choose the wrong magnetic order, or give one to a crystal that really has none."], "caution": "Some of these results are doubtful; see the notes after them.", "values": {"electronic_permittivity": 14.5, "refractive_index": 3.8, "principal_refractive_indices": [2.407, 4.326, 4.343], "birefringence": 1.935, "reflectance_below_the_gap": 0.341, "electronic_polarisability_Å3_per_formula_unit": 10.5, "electronic_permittivity_tensor": [[18.9, 0, 0], [0, 5.8, 0], [0, 0, 18.7]], "born_charges_e": [{"site": "V", "mean": 0.48, "tensor": [[0.54, 0, 0], [0, 0.39, 0], [0, 0, 0.51]]}, {"site": "S", "mean": -0.24, "tensor": [[-0.27, 0, 0], [0, -0.2, 0.03], [0, -0.03, -0.26]]}]}, "structure": {"cell": {"a": 3.181, "b": 12.305, "c": 5.487}, "sites": [["V", "4a", 0, 0, 0], ["S", "8c", 0, 0.1203, 0.3336]], "relaxed_in": "r²SCAN+rVV10", "starting_structure": "a calculated one from the Open Quantum Materials Database"}, "ground_state": {"method": "r²SCAN+rVV10", "program": "dft", "energy_above_hull_meV_per_atom": 18, "magnetic_order": "antiferromagnetic"}, "notes_on_the_results": {"notes": ["Those differ slightly, which adds to the error of any difference between the runs, and can by itself fail a check.", "The field's first k-mesh was too coarse, so HSE06's response is from a finer one.", "Light that passes straight through the layers has indices of 4.326 and 4.343, which differ by 0.017.", "Where the gap without exact exchange is narrow or closed, as it is here, HSE06's electronic permittivity can be far off.", "The remaining notes are on the crystal's structure and ground state.", "The crystal's relaxation moved far from the starting structure.", "Calculated moments can open a gap as narrow as this crystal's in one that is really a metal, as r²SCAN's do in TaSe₂, though a real gap may also be wider."]}, "run_times": {"this_property": ["HSE06 single point (6 atoms, 96 k-points, spin-polarised): 20 s on 16 vCPUs (AMD EPYC).", "HSE06 DFPT permittivity and Born charges with their ground state (6 atoms, 96 k-points, spin-polarised): 17 min on 32 vCPUs (AMD EPYC).", "PBEsol+U single point, 9 runs (6 atoms, spin-polarised): from 5 s (48 k-points, light settings) to 12 s (432 k-points) on 4 vCPUs (AMD EPYC), summing to 66 s.", "PBEsol+U search for the lowest filling of the orbitals, 2 runs (6 atoms, 30 k-points, spin-polarised, light settings): 5 to 6 s each on 4 vCPUs (AMD EPYC).", "PBEsol+U single point with band energies (6 atoms, 432 k-points, bands at 242 k-points, spin-polarised): 15 s on 16 vCPUs (AMD EPYC).", "PBEsol+U single point with band energies, 2 runs (6 atoms, 432 k-points, spin-polarised): 13 s (bands at 10 k-points) and 16 s (bands at 37 k-points) on 4 vCPUs (AMD EPYC).", "HSE06 DFPT permittivity and Born charges with their ground state (6 atoms, 363 k-points, further k-points of its own for the field's response, spin-polarised): 6.9 min on 32 vCPUs (AMD EPYC).", "Together these used 13 vCPU-hours."]}}